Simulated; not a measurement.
{"formula": "Rb6Au5Cl", "space_group": "C2/m", "property": "electric field gradients and quadrupole couplings", "method": {"name": "r²SCAN", "program": "dft", "known_error": "These runs use's own PAW data, which differ from the ground state's."}, "notes": ["The gradients are for atoms at rest. Vzz is the tensor's principal value of largest size. A coupling is the size of eQVzz/h, for the isotope's tabulated quadrupole moment Q (Stone, IAEA, INDC(NDS)-0833, 2021). A site's number counts its element's sites in the structure's order.", "Spin–orbit coupling is left out, which can move the gradients at and beside Au. In our tests it moved some heavy elements' by next to nothing, and Bi's in Bi₂Se₃ by over half.", "The remaining notes are on the crystal's structure and ground state.", "In an intermetallic compound, boride, carbide or silicide of a transition metal, the gap in r²SCAN can be too wide as well as too narrow."], "caution": "Some of these results are doubtful; see the notes after them.", "values": {"sites": {"Rb1": {"Vzz_1e21_V_per_m2": -0.4, "asymmetry": 0.8, "isotope": "87Rb", "quadrupole_coupling_size_MHz": 1.3, "highest_NQR_line_MHz": 0.718}, "Rb2": {"Vzz_1e21_V_per_m2": -0.5, "asymmetry": 0.5, "isotope": "87Rb", "quadrupole_coupling_size_MHz": 1.61, "highest_NQR_line_MHz": 0.839}, "Au1": {"Vzz_1e21_V_per_m2": 1.4, "asymmetry": 0.2, "Vzz_axis": "at 44° to its shortest bond (to Rb)", "isotope": "197Au", "quadrupole_coupling_size_MHz": 18.5, "highest_NQR_line_MHz": 9.33}, "Au2": {"Vzz_1e21_V_per_m2": 0.7, "asymmetry": 0.97, "Vzz_axis": "along c", "isotope": "197Au", "quadrupole_coupling_size_MHz": 9.25, "highest_NQR_line_MHz": 5.3}, "Au3": {"Vzz_1e21_V_per_m2": -1.01, "asymmetry": 0.1, "Vzz_axis": "at 54° to its shortest bond (to Rb)", "isotope": "197Au", "quadrupole_coupling_size_MHz": 13.3, "highest_NQR_line_MHz": 6.66}, "Cl": {"Vzz_1e21_V_per_m2": 0.081, "asymmetry": 0.14, "isotope": "35Cl", "quadrupole_coupling_size_MHz": 0.159, "highest_NQR_line_MHz": 0.08}}}, "structure": {"cell": {"a": 8.461, "b": 14.631, "c": 8.441, "beta": 109.47}, "sites": [["Rb", "4i", 0.2601, 0, 0.7456], ["Rb", "8j", 0.2421, 0.3389, 0.7435], ["Au", "2a", 0, 0, 0], ["Au", "4g", 0, 0.329, 0], ["Au", "4h", 0, 0.1661, 0.5], ["Cl", "2d", 0, 0.5, 0.5]], "relaxed_in": "r²SCAN", "starting_structure": "a calculated one from the Alexandria database"}, "ground_state": {"method": "r²SCAN", "program": "dft", "energy_above_hull_meV_per_atom": 69, "magnetic_order": "none"}, "notes_on_the_results": {"notes": ["By Löwdin's projections in the DFT code, Au1's d orbitals hold 9.96 electrons, and dxy + dx²−y² − (dxz + dyz)/2 − dz² is 0.00, with z along the axis of Vzz; Au2's d orbitals hold 9.96 electrons, and dxy + dx²−y² − (dxz + dyz)/2 − dz² is 0.00, with z along the axis of Vzz; Au3's d orbitals hold 9.96 electrons, and dxy + dx²−y² − (dxz + dyz)/2 − dz² is 0.00, with z along the axis of Vzz. These counts move charge from anions to cations, so they compare only between sites with like neighbours, and to about 0.03 electron. A positive imbalance makes Vzz more positive, but uneven p orbitals, which aren't counted, often outweigh it.", "The gradient at Au1, Au2 and Au3 is less sure than the known error says. Those of linear gold(I) were 11 to 38% too small, and those of square-planar gold(III) up to 1.9 mm/s off, most of all where the measured one is near zero.", "Where the asymmetry is near 1, Vzz's sign and axis say little."]}, "run_times": {"this_property": ["r²SCAN single point with electric field gradients (12 atoms, 100 k-points): 49 s on 4 vCPUs (Intel Xeon).", "r²SCAN single point (12 atoms, 100 k-points): 12 s on 16 vCPUs (Intel Xeon).", "Together these used 6.5 vCPU-minutes."]}}